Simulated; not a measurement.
{"formula": "BaCa(O2)2", "space_group": "P-1", "property": "shifts of the vibrations at Γ with pressure", "method": {"name": "harmonic modes at Γ, from force constants by perturbation theory in r²SCAN, in cells with 2% less and more volume, with the shape and atoms relaxed", "program": "The DFT code, with our own scripts for the modes and their slopes", "known_error": "In our tests on 14 insulators without moments, half of 62 measured slopes, all under 10 cm⁻¹ per GPa, were met within 0.4, and nine in ten within 1.1."}, "notes": ["A Grüneisen parameter is −d ln ν/d ln V, and a slope is that times the frequency over the bulk modulus, both at zero pressure and 0 K.", "In our tests, two codes' Grüneisen parameters differed by up to 0.15 for lines above 170 cm⁻¹, and mostly by up to 0.4 for those from 90 to 150, and none under 90 was compared. For a line near 90 cm⁻¹ that pressure softens fast, they were −5.9 and −4.4.", "Polar modes are taken at their transverse frequencies.", "The cell's angles change too, so the axes' changes needn't add up to the volume's.", "Wavevectors q are in the reciprocal axes of the conventional cell.", "The remaining notes are on the crystal's structure and ground state.", "The gap in r²SCAN is typically 20 to 30% too narrow, by our tests."], "caution": "Some of these results are doubtful; see the notes after them.", "values": {"highest_mode_slope_cm-1_per_GPa": 6.8, "highest_mode_gruneisen_parameter": 0.59, "least_gruneisen_parameter_of_modes_from_50_cm-1": -0.05, "modes": [{"frequency_cm-1": 97, "symmetry": "Au", "allowed_in": "infrared", "gruneisen_parameter": 0.0, "slope_cm-1_per_GPa": -0.1, "kinetic_energy_and_motion": "Ca 59%, Ba 25%, O 16%"}, {"frequency_cm-1": 119, "symmetry": "Au", "allowed_in": "infrared", "gruneisen_parameter": 2.6, "slope_cm-1_per_GPa": 3.8, "kinetic_energy_and_motion": "O 50%, Ba 36%"}, {"frequency_cm-1": 122, "symmetry": "Au", "allowed_in": "infrared", "gruneisen_parameter": 0.7, "slope_cm-1_per_GPa": 1.1, "kinetic_energy_and_motion": "O 40%, Ba 31%, Ca 29%"}, {"frequency_cm-1": 140, "symmetry": "Au", "allowed_in": "infrared", "gruneisen_parameter": 2.9, "slope_cm-1_per_GPa": 4.9, "kinetic_energy_and_motion": "O 59%, Ca 38%; shifts O₂ groups"}, {"frequency_cm-1": 184, "symmetry": "Ag", "allowed_in": "Raman", "gruneisen_parameter": 2.06, "slope_cm-1_per_GPa": 4.7, "kinetic_energy_and_motion": "O 100%; turns O₂ groups"}, {"frequency_cm-1": 204, "symmetry": "Au", "allowed_in": "infrared", "gruneisen_parameter": 1.53, "slope_cm-1_per_GPa": 3.8, "kinetic_energy_and_motion": "O 79%; shifts O₂ groups"}, {"frequency_cm-1": 233, "symmetry": "Au", "allowed_in": "infrared", "gruneisen_parameter": 1.41, "slope_cm-1_per_GPa": 4.0, "kinetic_energy_and_motion": "O 71%, Ca 24%; shifts O₂ groups"}, {"frequency_cm-1": 238, "symmetry": "Au", "allowed_in": "infrared", "gruneisen_parameter": 1.52, "slope_cm-1_per_GPa": 4.4, "kinetic_energy_and_motion": "O 68%, Ca 28%; shifts O₂ groups"}, {"frequency_cm-1": 254, "symmetry": "Au", "allowed_in": "infrared", "gruneisen_parameter": 2.35, "slope_cm-1_per_GPa": 7.3, "kinetic_energy_and_motion": "O 84%; shifts O₂ groups"}, {"frequency_cm-1": 254, "symmetry": "Ag", "allowed_in": "Raman", "gruneisen_parameter": -0.05, "slope_cm-1_per_GPa": -0.2, "kinetic_energy_and_motion": "O 100%; turns O₂ groups"}, {"frequency_cm-1": 276, "symmetry": "Ag", "allowed_in": "Raman", "gruneisen_parameter": 0.46, "slope_cm-1_per_GPa": 1.6, "kinetic_energy_and_motion": "O 100%; turns O₂ groups"}, {"frequency_cm-1": 322, "symmetry": "Ag", "allowed_in": "Raman", "gruneisen_parameter": 1.8, "slope_cm-1_per_GPa": 7.1, "kinetic_energy_and_motion": "O 100%; turns O₂ groups"}, {"frequency_cm-1": 357, "symmetry": "Au", "allowed_in": "infrared", "gruneisen_parameter": 2.22, "slope_cm-1_per_GPa": 9.7, "kinetic_energy_and_motion": "O 54%, Ca 45%"}, {"frequency_cm-1": 898, "symmetry": "Ag", "allowed_in": "Raman", "gruneisen_parameter": 0.75, "slope_cm-1_per_GPa": 8.2, "kinetic_energy_and_motion": "O 100%; stretches O–O"}, {"frequency_cm-1": 930, "symmetry": "Ag", "allowed_in": "Raman", "gruneisen_parameter": 0.59, "slope_cm-1_per_GPa": 6.8, "kinetic_energy_and_motion": "O 100%; stretches O–O"}], "bulk_modulus_GPa": 81, "percent_change_of_axes_for_1_percent_of_volume": {"a": 0.34, "b": 0.37, "c": 0.27}}, "structure": {"cell": {"a": 3.963, "b": 4.114, "c": 5.643, "alpha": 88.51, "beta": 87.45, "gamma": 80.05}, "sites": [["Ba", "1a", 0, 0, 0], ["Ca", "1h", 0.5, 0.5, 0.5], ["O", "2i", 0.0641, 0.1594, 0.4968], ["O", "2i", 0.4251, 0.4318, 0.8997]], "relaxed_in": "r²SCAN", "starting_structure": "a calculated one from the Open Quantum Materials Database"}, "ground_state": {"method": "r²SCAN", "program": "dft", "energy_above_hull_meV_per_atom": 72, "magnetic_order": "none"}, "notes_on_the_results": {"notes": ["Its harmonic spectrum, by frozen waves, has a mode of 114i cm⁻¹ at q = (1/2, 0, 1/2), so the crystal may distort at 0 K, and all of this is for the undistorted structure."]}, "run_times": {"this_property": ["r²SCAN relaxation in a fixed cell, 9 runs (6 atoms, 420 k-points): from 7 s (1 step) to 16 s (2 steps) on 16 vCPUs (AMD EPYC), summing to 1.8 min.", "r²SCAN DFPT Γ-point phonons with their ground state, 3 runs (6 atoms, 100 k-points): 8 to 9 s each on 16 vCPUs (AMD EPYC), summing to 26 s.", "Together these used 35 vCPU-minutes."]}}